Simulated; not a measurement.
{"formula": "BaP3", "space_group": "P2_1/c", "property": "effective masses", "method": {"name": "r²SCAN+rVV10 without spin–orbit coupling or phonons, as the bare bands' conductivity masses, averaged over each edge's carriers at 300 K", "program": "The DFT code and BoltzTraP2 26.3.1", "known_error": "In our tests against HSE06 with spin–orbit coupling, r²SCAN's mean masses were 8% off for the electrons of 12 semiconductors and 13% off for the holes of nine, which were mostly too light."}, "notes": ["A carrier's mass is the harmonic mean over directions.", "The distance to the next band is the least at one k-point, among the states within 0.1 eV of the edge.", "Coordinates of k are in the reciprocal axes of the conventional cell.", "The remaining notes are on the crystal's structure and ground state.", "A real form can lie above another if it is made at high pressure or temperature. DFT can also misrank two forms, as r²SCAN puts rutile above anatase, and hcp Co above bcc.", "The gap in r²SCAN+rVV10 is typically 20 to 30% too narrow, by our tests."], "caution": "Some of these results are doubtful; see the notes after them.", "values": {"electron_mass_mₑ": 0.96, "electron_masses_by_direction_mₑ": {"at 24° from c": 0.49, "along b": 1.8, "at 24° from the normal to the bc plane": 1.8}, "electron_density_of_states_mass_mₑ": 2.8, "effective_density_of_conduction_states_at_300_K_per_cm3": 1.2e+20, "conduction_bottom_at": "near k = (0.5, 0.17, 0)", "distance_to_the_next_conduction_band_eV": 0.0, "hole_mass_mₑ": 1.2, "hole_masses_by_direction_mₑ": {"along b": 0.89, "at 4° from a": 1.0, "at 4° from the normal to the ab plane": 2.1}, "hole_density_of_states_mass_mₑ": 2.2, "effective_density_of_valence_states_at_300_K_per_cm3": 8.2e+19, "valence_top_at": "near k = (0.5, 0.44, 0)", "distance_to_the_next_valence_band_eV": 0.0}, "structure": {"cell": {"a": 6.501, "b": 7.761, "c": 8.189, "beta": 104.83}, "sites": [["Ba", "4e", 0.1891, 0.1131, 0.3027], ["P", "4e", 0.1967, 0.7284, 0.5421], ["P", "4e", 0.3102, 0.5396, 0.1865], ["P", "4e", 0.4612, 0.6311, 0.4443]], "relaxed_in": "r²SCAN+rVV10", "starting_structure": "a calculated one from the Materials Project"}, "ground_state": {"method": "r²SCAN+rVV10", "program": "dft", "energy_above_hull_meV_per_atom": 12, "magnetic_order": "none"}, "notes_on_the_results": {"notes": ["HSE06 puts the conduction bottom near k = (0.5, 0.01, −0.48), so the electrons' masses may differ from these.", "A check of the slopes at some points suggests that the interpolation makes the holes about 8% too heavy.", "The remaining notes are on the crystal's structure and ground state.", "The crystal lies 12 meV per atom above another structure of this formula, one from the Materials Project in space group C2/m."]}, "run_times": {"this_property": ["r²SCAN+rVV10 single point with band energies, 6 runs (16 atoms, 24 k-points): from 10 s (bands at 48 k-points) to 43 s (bands at 320 k-points) on 16 vCPUs (AMD EPYC), summing to 2.3 min.", "r²SCAN+rVV10 single point with band energies (16 atoms, 24 k-points, bands at 2 k-points): 16 s on 4 vCPUs (Intel Xeon).", "BoltzTraP2, band interpolation and Boltzmann transport (16 atoms, 7 bands, 776 irreducible k-points): 32 s on 4 vCPUs (AMD EPYC).", "Together these used 40 vCPU-minutes."]}}